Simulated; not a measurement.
{"material": "amorphous Si₀.₇Al₀.₃O₁.₅₉N₀.₁₈ on 4H-SiC", "family": "amorphous insulators on GaN and silicon carbide", "design": {"channel": "4H-SiC", "host": "Si", "guest": "Al", "share": 0.3, "nitrogen": 0.1}, "what": "one periodic stack of amorphous Si₀.₇Al₀.₃O₁.₅₉N₀.₁₈ and 4H-SiC(0001), with two interfaces", "formula": "Al12C120H24N8O74Si148", "method": "Quenched from the melt with the learned potential PET-MAD, and partly relaxed in r²SCAN with the channel's inner planes held. The barriers use this stack's line-up, HSE06 edges for the channel, and dielectric-dependent PBE0 edges for the vibrating glass. The channel is two mirrored halves, whose backs are capped with hydrogen and face each other across a gap.", "check_against_measurements": {"summary": "Barriers for holes were compared with 18 photoemission values from three groups, mostly of simple oxides on GaN. A change of insulator within one group's values was 0.63 eV off, against 1.03 eV for predicting no change, but among the metal oxides alone it was hardly better than predicting no change. Barriers for electrons failed the same check (1.6 eV off, no better than no change), and oxynitrides, the interface's own dipole and the other properties are unchecked.", "properties": {"barrier for holes": {"bar": "missed, with an error in a change of 0.63 eV, where 0.5 was allowed and predicting no change gives 1.03", "least_change_taken_as_resolved": "0.65 eV"}}, "failed": {"barrier for electrons": "an error in a change of 1.63 eV, against a bar of 0.50 and 1.60 for predicting no change"}}, "known_limit": "Against 12 measured cases on GaN and SiC, ten of this method's conduction edges were within about 0.8 eV, as often high as low. MgO's was about 3 eV too low, and that of an oxide of Al and Ti 1.5 eV too high. So a change in the barrier for electrons between insulators was no better than predicting none.", "caveats": ["By our own rule, a cell is partly crystallised if its cations' strongest Bragg peak is over half a perfect crystal's. Glassy ones have 0.15 to 0.4 of it, and some lie between.", "The hybrid's gaps of these glasses can miss those of real films by about 2 eV either way. Silica's is 9.9 eV against a measured 8.9 (Afanas'ev and Stesmans, 2000), and MgO's barriers on GaN are 2.3 eV for holes and 0.1 for electrons, against a measured 1.2 and 2.8 (Supardan and colleagues, 2019)."], "against_photoemission": "This very pair wasn't compared. In the check's SiO₂ on 4H-SiC, the insulator's conduction edge over the channel's valence edge is 0.13 eV above one group's measured value, and the barrier for holes is 0.88 eV above one group's measured value. Nitrogen moves the valence edge, and this design may miss by another amount.", "quench_ps": 13.8, "partly_crystallised": false, "strongest_bragg_peak_of_the_cations": 0.289, "barriers_ev": {"electrons": 2.155, "holes": 2.786}, "r2scan_gap_at_one_k_point_ev": 2.623, "largest_force_left_ev_angstrom": 0.041, "structure_from_learned_potential": {"lattice_angstrom": [[9.228, 5.328, 0.0], [-9.228, 5.328, 0.0], [0.0, 0.0, 45.006]], "sites_fractional": [["Si", 0.998, 0.5008, 0.6096], ["Si", 0.1656, 0.8425, 0.6088], ["Si", 0.0004, 0.0057, 0.6065], ["Si", 0.175, 0.3486, 0.6118], ["Si", 0.3312, 0.6798, 0.6106], ["Si", 0.3312, 0.1706, 0.6086], ["Si", 0.5037, 0.5082, 0.6079], ["Si", 0.6672, 0.8335, 0.6067], ["Si", 0.4975, 0.0003, 0.6118], ["Si", 0.6626, 0.3317, 0.6114], ["Si", 0.8367, 0.6691, 0.6088], ["Si", 0.8321, 0.1653, 0.6071], ["C", 0.1617, 0.6709, 0.5957], ["C", 0.3348, 0.0046, 0.595], ["C", 0.1681, 0.1764, 0.5951], ["C", 0.3365, 0.5106, 0.5959], ["C", 0.5005, 0.8375, 0.5952], ["C", 0.4997, 0.3368, 0.5962], ["C", 0.6705, 0.6686, 0.5938], ["C", 0.8326, 0.0006, 0.5929], ["C", 0.6644, 0.1677, 0.5963], ["C", 0.8307, 0.4984, 0.5962], ["C", 0.999, 0.8367, 0.594], ["C", 0.0025, 0.3365, 0.596], ["Si", 0.1656, 0.6675, 0.5534], ["Si", 0.3338, 0.0006, 0.5533], ["Si", 0.1671, 0.1692, 0.5531], ["Si", 0.3335, 0.5019, 0.5535], ["Si", 0.4996, 0.8341, 0.5533], ["Si", 0.5, 0.3336, 0.5534], ["Si", 0.6674, 0.6669, 0.5524], ["Si", 0.8331, 0.9998, 0.5519], ["Si", 0.6655, 0.1666, 0.5537], ["Si", 0.8326, 0.4991, 0.5535], ["Si", 0.9997, 0.8335, 0.5525], ["Si", 0.0011, 0.334, 0.5534], ["C", 0.1667, 0.5, 0.5391], ["C", 0.3333, 0.8333, 0.5391], ["C", 0.1667, 1.0, 0.5391], ["C", 0.3333, 0.3333, 0.5391], ["C", 0.5, 0.6667, 0.5391], ["C", 0.5, 0.1667, 0.5391], ["C", 0.6667, 0.5, 0.5391], ["C", 0.8333, 0.8333, 0.5391], ["C", 0.6667, 1.0, 0.5391], ["C", 0.8333, 0.3333, 0.5391], ["C", 0.0, 0.6667, 0.5391], ["C", 0.0, 0.1667, 0.5391], ["Si", 0.1667, 0.5, 0.497], ["Si", 0.3333, 0.8333, 0.497], ["Si", 0.1667, 1.0, 0.497], ["Si", 0.3333, 0.3333, 0.497], ["Si", 0.5, 0.6667, 0.497], ["Si", 0.5, 0.1667, 0.497], ["Si", 0.6667, 0.5, 0.497], ["Si", 0.8333, 0.8333, 0.497], ["Si", 0.6667, 1.0, 0.497], ["Si", 0.8333, 0.3333, 0.497], ["Si", 0.0, 0.6667, 0.497], ["Si", 0.0, 0.1667, 0.497], ["C", 0.1667, 0.6667, 0.483], ["C", 0.3333, 0.0, 0.483], ["C", 0.1667, 0.1667, 0.483], ["C", 0.3333, 0.5, 0.483], ["C", 0.5, 0.8333, 0.483], ["C", 0.5, 0.3333, 0.483], ["C", 0.6667, 0.6667, 0.483], ["C", 0.8333, 0.0, 0.483], ["C", 0.6667, 0.1667, 0.483], ["C", 0.8333, 0.5, 0.483], ["C", 0.0, 0.8333, 0.483], ["C", 0.0, 0.3333, 0.483], ["Si", 0.1667, 0.6667, 0.4411], ["Si", 0.3333, 0.0, 0.4411], ["Si", 0.1667, 0.1667, 0.4411], ["Si", 0.3333, 0.5, 0.4411], ["Si", 0.5, 0.8333, 0.4411], ["Si", 0.5, 0.3333, 0.4411], ["Si", 0.6667, 0.6667, 0.4411], ["Si", 0.8333, 0.0, 0.4411], ["Si", 0.6667, 0.1667, 0.4411], ["Si", 0.8333, 0.5, 0.4411], ["Si", 0.0, 0.8333, 0.4411], ["Si", 0.0, 0.3333, 0.4411], ["C", 1.0, 0.5, 0.4272], ["C", 0.1667, 0.8333, 0.4272], ["C", 0.0, 0.0, 0.4272], ["C", 0.1667, 0.3333, 0.4272], ["C", 0.3333, 0.6667, 0.4272], ["C", 0.3333, 0.1667, 0.4272], ["C", 0.5, 0.5, 0.4272], ["C", 0.6667, 0.8333, 0.4272], ["C", 0.5, 1.0, 0.4272], ["C", 0.6667, 0.3333, 0.4272], ["C", 0.8333, 0.6667, 0.4272], ["C", 0.8333, 0.1667, 0.4272], ["Si", 1.0, 0.5, 0.3851], ["Si", 0.1667, 0.8333, 0.3851], ["Si", 0.0, 0.0, 0.3851], ["Si", 0.1667, 0.3333, 0.3851], ["Si", 0.3333, 0.6667, 0.3851], ["Si", 0.3333, 0.1667, 0.3851], ["Si", 0.5, 0.5, 0.3851], ["Si", 0.6667, 0.8333, 0.3851], ["Si", 0.5, 1.0, 0.3851], ["Si", 0.6667, 0.3333, 0.3851], ["Si", 0.8333, 0.6667, 0.3851], ["Si", 0.8333, 0.1667, 0.3851], ["C", 0.1667, 0.6667, 0.3711], ["C", 0.3333, 0.0, 0.3711], ["C", 0.1667, 0.1667, 0.3711], ["C", 0.3333, 0.5, 0.3711], ["C", 0.5, 0.8333, 0.3711], ["C", 0.5, 0.3333, 0.3711], ["C", 0.6667, 0.6667, 0.3711], ["C", 0.8333, 0.0, 0.3711], ["C", 0.6667, 0.1667, 0.3711], ["C", 0.8333, 0.5, 0.3711], ["C", 0.0, 0.8333, 0.3711], ["C", 0.0, 0.3333, 0.3711], ["H", 0.1667, 0.6667, 0.3473], ["H", 0.3333, 0.0, 0.3473], ["H", 0.1667, 0.1667, 0.3473], ["H", 0.3333, 0.5, 0.3473], ["H", 0.5, 0.8333, 0.3473], ["H", 0.5, 0.3333, 0.3473], ["H", 0.6667, 0.6667, 0.3473], ["H", 0.8333, 0.0, 0.3473], ["H", 0.6667, 0.1667, 0.3473], ["H", 0.8333, 0.5, 0.3473], ["H", 0.0, 0.8333, 0.3473], ["H", 0.0, 0.3333, 0.3473], ["Si", 0.0021, 0.5057, 0.0006], ["Si", 0.1656, 0.8388, 0.0007], ["Si", 0.9948, 0.9966, 0.0008], ["Si", 0.1671, 0.334, 0.9997], ["Si", 0.3367, 0.6759, 0.998], ["Si", 0.3317, 0.164, 0.9991], ["Si", 0.4954, 0.4961, 0.9992], ["Si", 0.6692, 0.8321, 0.9999], ["Si", 0.5051, 0.0068, 0.0023], ["Si", 0.6729, 0.341, 0.0002], ["Si", 0.8336, 0.6659, 0.0013], ["Si", 0.8312, 0.1682, 0.9982], ["C", 0.1694, 0.6718, 0.0132], ["C", 0.3346, 0.0019, 0.0143], ["C", 0.1652, 0.1655, 0.0135], ["C", 0.3328, 0.5046, 0.0128], ["C", 0.504, 0.8367, 0.0135], ["C", 0.4997, 0.332, 0.0131], ["C", 0.6639, 0.6634, 0.0137], ["C", 0.8316, 0.0024, 0.0139], ["C", 0.6702, 0.1734, 0.0143], ["C", 0.8358, 0.5029, 0.0155], ["C", 0.9986, 0.8335, 0.0152], ["C", 0.0001, 0.3348, 0.0122], ["Si", 0.1673, 0.6676, 0.0557], ["Si", 0.3333, 0.0007, 0.0562], ["Si", 0.1664, 0.1663, 0.0557], ["Si", 0.3333, 0.5013, 0.0554], ["Si", 0.5008, 0.8334, 0.0558], ["Si", 0.4999, 0.3329, 0.0556], ["Si", 0.6657, 0.6657, 0.0559], ["Si", 0.8328, 0.0007, 0.0558], ["Si", 0.6677, 0.1682, 0.0562], ["Si", 0.8337, 0.5006, 0.0566], ["Si", 0.9998, 0.8332, 0.0565], ["Si", 0.9999, 0.3332, 0.0553], ["C", 0.1667, 0.5, 0.0698], ["C", 0.3333, 0.8333, 0.0698], ["C", 0.1667, 1.0, 0.0698], ["C", 0.3333, 0.3333, 0.0698], ["C", 0.5, 0.6667, 0.0698], ["C", 0.5, 0.1667, 0.0698], ["C", 0.6667, 0.5, 0.0698], ["C", 0.8333, 0.8333, 0.0698], ["C", 0.6667, 1.0, 0.0698], ["C", 0.8333, 0.3333, 0.0698], ["C", 0.0, 0.6667, 0.0698], ["C", 0.0, 0.1667, 0.0698], ["Si", 0.1667, 0.5, 0.1119], ["Si", 0.3333, 0.8333, 0.1119], ["Si", 0.1667, 1.0, 0.1119], ["Si", 0.3333, 0.3333, 0.1119], ["Si", 0.5, 0.6667, 0.1119], ["Si", 0.5, 0.1667, 0.1119], ["Si", 0.6667, 0.5, 0.1119], ["Si", 0.8333, 0.8333, 0.1119], ["Si", 0.6667, 1.0, 0.1119], ["Si", 0.8333, 0.3333, 0.1119], ["Si", 0.0, 0.6667, 0.1119], ["Si", 0.0, 0.1667, 0.1119], ["C", 0.1667, 0.6667, 0.1259], ["C", 0.3333, 0.0, 0.1259], ["C", 0.1667, 0.1667, 0.1259], ["C", 0.3333, 0.5, 0.1259], ["C", 0.5, 0.8333, 0.1259], ["C", 0.5, 0.3333, 0.1259], ["C", 0.6667, 0.6667, 0.1259], ["C", 0.8333, 0.0, 0.1259], ["C", 0.6667, 0.1667, 0.1259], ["C", 0.8333, 0.5, 0.1259], ["C", 0.0, 0.8333, 0.1259], ["C", 0.0, 0.3333, 0.1259], ["Si", 0.1667, 0.6667, 0.1678], ["Si", 0.3333, 0.0, 0.1678], ["Si", 0.1667, 0.1667, 0.1678], ["Si", 0.3333, 0.5, 0.1678], ["Si", 0.5, 0.8333, 0.1678], ["Si", 0.5, 0.3333, 0.1678], ["Si", 0.6667, 0.6667, 0.1678], ["Si", 0.8333, 0.0, 0.1678], ["Si", 0.6667, 0.1667, 0.1678], ["Si", 0.8333, 0.5, 0.1678], ["Si", 0.0, 0.8333, 0.1678], ["Si", 0.0, 0.3333, 0.1678], ["C", 1.0, 0.5, 0.1817], ["C", 0.1667, 0.8333, 0.1817], ["C", 0.0, 0.0, 0.1817], ["C", 0.1667, 0.3333, 0.1817], ["C", 0.3333, 0.6667, 0.1817], ["C", 0.3333, 0.1667, 0.1817], ["C", 0.5, 0.5, 0.1817], ["C", 0.6667, 0.8333, 0.1817], ["C", 0.5, 1.0, 0.1817], ["C", 0.6667, 0.3333, 0.1817], ["C", 0.8333, 0.6667, 0.1817], ["C", 0.8333, 0.1667, 0.1817], ["Si", 1.0, 0.5, 0.2238], ["Si", 0.1667, 0.8333, 0.2238], ["Si", 0.0, 0.0, 0.2238], ["Si", 0.1667, 0.3333, 0.2238], ["Si", 0.3333, 0.6667, 0.2238], ["Si", 0.3333, 0.1667, 0.2238], ["Si", 0.5, 0.5, 0.2238], ["Si", 0.6667, 0.8333, 0.2238], ["Si", 0.5, 1.0, 0.2238], ["Si", 0.6667, 0.3333, 0.2238], ["Si", 0.8333, 0.6667, 0.2238], ["Si", 0.8333, 0.1667, 0.2238], ["C", 0.1667, 0.6667, 0.2378], ["C", 0.3333, 0.0, 0.2378], ["C", 0.1667, 0.1667, 0.2378], ["C", 0.3333, 0.5, 0.2378], ["C", 0.5, 0.8333, 0.2378], ["C", 0.5, 0.3333, 0.2378], ["C", 0.6667, 0.6667, 0.2378], ["C", 0.8333, 0.0, 0.2378], ["C", 0.6667, 0.1667, 0.2378], ["C", 0.8333, 0.5, 0.2378], ["C", 0.0, 0.8333, 0.2378], ["C", 0.0, 0.3333, 0.2378], ["H", 0.1667, 0.6667, 0.2616], ["H", 0.3333, 0.0, 0.2616], ["H", 0.1667, 0.1667, 0.2616], ["H", 0.3333, 0.5, 0.2616], ["H", 0.5, 0.8333, 0.2616], ["H", 0.5, 0.3333, 0.2616], ["H", 0.6667, 0.6667, 0.2616], ["H", 0.8333, 0.0, 0.2616], ["H", 0.6667, 0.1667, 0.2616], ["H", 0.8333, 0.5, 0.2616], ["H", 0.0, 0.8333, 0.2616], ["H", 0.0, 0.3333, 0.2616], ["O", 0.3416, 0.3444, 0.8551], ["N", 0.8341, 0.6635, 0.9623], ["O", 0.3034, 0.1598, 0.6448], ["O", 0.1832, 0.5246, 0.6952], ["Si", 0.4396, 0.7297, 0.8228], ["N", 0.1179, 0.8083, 0.8128], ["Si", 0.0633, 0.4178, 0.6684], ["Si", 0.8328, 0.6333, 0.6807], ["O", 0.9951, 0.5182, 0.8093], ["O", 0.5589, 0.8947, 0.818], ["O", 0.2009, 0.0827, 0.8296], ["O", 0.8318, 0.1347, 0.6426], ["O", 0.5727, 0.4248, 0.8913], ["O", 0.7641, 0.1156, 0.8542], ["Si", 0.6158, 0.0533, 0.8338], ["O", 0.9826, 0.3439, 0.882], ["Si", 0.1576, 0.0207, 0.6579], ["Si", 0.8231, 0.1523, 0.7032], ["O", 0.4844, 0.9896, 0.6476], ["N", 0.6902, 0.8344, 0.6448], ["O", 0.079, 0.1303, 0.776], ["O", 0.5374, 0.3036, 0.7041], ["O", 0.5076, 0.916, 0.707], ["Al", 0.4545, 0.5, 0.8261], ["Si", 0.11, 0.6587, 0.8283], ["O", 0.837, 0.5968, 0.7745], ["O", 0.3764, 0.1517, 0.8866], ["Si", 0.4008, 0.3092, 0.887], ["Al", 0.4616, 0.3796, 0.7262], ["Si", 0.5095, 0.1555, 0.7796], ["O", 0.5963, 0.4858, 0.8153], ["O", 0.5606, 0.5468, 0.7516], ["O", 0.8177, 0.0057, 0.6909], ["Si", 0.508, 0.9125, 0.742], ["O", 0.1686, 0.0178, 0.6937], ["O", 0.4667, 0.4615, 0.9632], ["Si", 0.6005, 0.6791, 0.6651], ["O", 0.566, 0.9606, 0.916], ["O", 0.5218, 0.5322, 0.6441], ["Al", 0.3943, 0.8476, 0.6747], ["Si", 0.5027, 0.6632, 0.7585], ["O", 0.5149, 0.0179, 0.9658], ["N", 0.0383, 0.2081, 0.8353], ["O", 0.3262, 0.9401, 0.9212], ["O", 0.3482, 0.7077, 0.9621], ["O", 0.0619, 0.6148, 0.8631], ["O", 0.4572, 0.6624, 0.6814], ["Al", 0.7822, 0.1843, 0.7663], ["O", 0.7965, 0.104, 0.7976], ["O", 0.9908, 0.5213, 0.9645], ["O", 0.6876, 0.8193, 0.9634], ["O", 0.2824, 0.3507, 0.8038], ["Si", 0.2293, 0.9971, 0.94], ["O", 0.8472, 0.3655, 0.763], ["Al", 0.4208, 0.8634, 0.9407], ["O", 0.4608, 0.6369, 0.7944], ["Si", 0.2037, 0.2338, 0.833], ["Si", 0.9818, 0.9497, 0.8945], ["O", 0.7774, 0.3903, 0.8631], ["O", 0.6467, 0.3187, 0.6475], ["O", 0.3636, 0.6106, 0.7387], ["Si", 0.9315, 0.1889, 0.8647], ["O", 0.4915, 0.0107, 0.8583], ["O", 0.1593, 0.8763, 0.6446], ["O", 0.2965, 0.2666, 0.7487], ["Si", 0.9385, 0.4695, 0.8792], ["O", 0.8436, 0.8294, 0.914], ["O", 0.5544, 0.312, 0.7662], ["O", 0.7055, 0.3687, 0.9637], ["O", 0.8444, 0.1327, 0.7371], ["N", 0.8567, 0.4943, 0.9119], ["N", 0.3169, 0.1615, 0.9598], ["O", 0.9654, 0.7487, 0.7002], ["O", 0.1825, 0.3272, 0.9634], ["O", 0.169, 0.8655, 0.9647], ["O", 0.2386, 0.8084, 0.6979], ["O", 0.8479, 0.6641, 0.6451], ["Si", 0.1954, 0.3059, 0.7706], ["O", 0.134, 0.9025, 0.7443], ["Al", 0.6531, 0.4927, 0.7798], ["O", 0.0123, 0.8801, 0.8653], ["O", 0.3174, 0.7078, 0.6453], ["Al", 0.1834, 0.5522, 0.7365], ["Al", 0.6671, 0.117, 0.9388], ["O", 0.2722, 0.6875, 0.8222], ["Si", 0.8387, 0.9944, 0.6563], ["N", 0.1934, 0.3954, 0.6502], ["Al", 0.2017, 0.8265, 0.7739], ["Si", 0.6653, 0.3157, 0.6839], ["Si", 0.1304, 0.8605, 0.7079], ["Al", 0.9327, 0.0717, 0.805], ["O", 0.7002, 0.1915, 0.6939], ["O", 0.588, 0.1604, 0.8106], ["O", 0.6961, 0.6547, 0.6897], ["Si", 0.3168, 0.4953, 0.6794], ["O", 0.4592, 0.6362, 0.8483], ["O", 0.1188, 0.0016, 0.9168], ["O", 0.3153, 0.3383, 0.9134], ["O", 0.6295, 0.2172, 0.9105], ["O", 0.0909, 0.6309, 0.7567], ["O", 0.3544, 0.4002, 0.6997], ["Si", 0.6946, 0.3786, 0.8943], ["Al", 0.2032, 0.079, 0.7587], ["Si", 0.0597, 0.9127, 0.83], ["O", 0.3328, 0.0579, 0.779], ["O", 0.6022, 0.836, 0.7536], ["Si", 0.3209, 0.3229, 0.9487], ["O", 0.926, 0.9107, 0.8129], ["N", 0.9999, 0.0095, 0.6453], ["Si", 0.9361, 0.5238, 0.776], ["O", 0.967, 0.2906, 0.6904], ["O", 0.9524, 0.0829, 0.8883], ["O", 0.3588, 0.8387, 0.7605], ["O", 0.9927, 0.4857, 0.6465], ["O", 0.5843, 0.0843, 0.7569], ["Al", 0.4683, 0.0524, 0.8932], ["O", 0.9662, 0.9622, 0.9651], ["Si", 0.8504, 0.5181, 0.9488], ["O", 0.8134, 0.164, 0.9621], ["O", 0.806, 0.4769, 0.6904], ["O", 0.1272, 0.395, 0.7586], ["Si", 0.8304, 0.8161, 0.9495]]}, "structure_after_r2scan": {"lattice_angstrom": [[9.228, 5.328, 0.0], [-9.228, 5.328, 0.0], [0.0, 0.0, 45.006]], "sites_fractional": [["Si", 0.9984, 0.4982, 0.6096], ["Si", 0.1656, 0.8394, 0.6086], ["Si", 0.0007, 0.0025, 0.6064], ["Si", 0.1744, 0.345, 0.6114], ["Si", 0.3324, 0.6764, 0.6103], ["Si", 0.3308, 0.1673, 0.6086], ["Si", 0.5036, 0.5052, 0.6077], ["Si", 0.6665, 0.8302, 0.6067], ["Si", 0.4977, 0.9974, 0.6116], ["Si", 0.6628, 0.3285, 0.6111], ["Si", 0.8365, 0.6656, 0.6087], ["Si", 0.8321, 0.1625, 0.6071], ["C", 0.1624, 0.6683, 0.5959], ["C", 0.335, 0.0023, 0.595], ["C", 0.168, 0.1734, 0.595], ["C", 0.3366, 0.5075, 0.5957], ["C", 0.5009, 0.8351, 0.595], ["C", 0.4994, 0.3341, 0.5963], ["C", 0.6705, 0.6659, 0.5938], ["C", 0.8326, 0.998, 0.5929], ["C", 0.6649, 0.1653, 0.5961], ["C", 0.831, 0.4959, 0.5962], ["C", 0.9987, 0.8336, 0.594], ["C", 0.002, 0.3338, 0.596], ["Si", 0.1657, 0.667, 0.5535], ["Si", 0.334, 0.0003, 0.5533], ["Si", 0.167, 0.1687, 0.5531], ["Si", 0.3336, 0.5014, 0.5535], ["Si", 0.4998, 0.8336, 0.5532], ["Si", 0.4998, 0.333, 0.5535], ["Si", 0.6675, 0.6664, 0.5524], ["Si", 0.8331, 0.9992, 0.5519], ["Si", 0.6656, 0.1661, 0.5536], ["Si", 0.8327, 0.4987, 0.5535], ["Si", 0.9995, 0.8329, 0.5526], ["Si", 0.0009, 0.3335, 0.5534], ["C", 0.1667, 0.5, 0.5391], ["C", 0.3333, 0.8333, 0.5391], ["C", 0.1667, 1.0, 0.5391], ["C", 0.3333, 0.3333, 0.5391], ["C", 0.5, 0.6667, 0.5391], ["C", 0.5, 0.1667, 0.5391], ["C", 0.6667, 0.5, 0.5391], ["C", 0.8333, 0.8333, 0.5391], ["C", 0.6667, 1.0, 0.5391], ["C", 0.8333, 0.3333, 0.5391], ["C", 0.0, 0.6667, 0.5391], ["C", 0.0, 0.1667, 0.5391], ["Si", 0.1667, 0.5, 0.497], ["Si", 0.3333, 0.8333, 0.497], ["Si", 0.1667, 1.0, 0.497], ["Si", 0.3333, 0.3333, 0.497], ["Si", 0.5, 0.6667, 0.497], ["Si", 0.5, 0.1667, 0.497], ["Si", 0.6667, 0.5, 0.497], ["Si", 0.8333, 0.8333, 0.497], ["Si", 0.6667, 1.0, 0.497], ["Si", 0.8333, 0.3333, 0.497], ["Si", 0.0, 0.6667, 0.497], ["Si", 0.0, 0.1667, 0.497], ["C", 0.1667, 0.6667, 0.483], ["C", 0.3333, 0.0, 0.483], ["C", 0.1667, 0.1667, 0.483], ["C", 0.3333, 0.5, 0.483], ["C", 0.5, 0.8333, 0.483], ["C", 0.5, 0.3333, 0.483], ["C", 0.6667, 0.6667, 0.483], ["C", 0.8333, 0.0, 0.483], ["C", 0.6667, 0.1667, 0.483], ["C", 0.8333, 0.5, 0.483], ["C", 0.0, 0.8333, 0.483], ["C", 0.0, 0.3333, 0.483], ["Si", 0.1667, 0.6667, 0.4411], ["Si", 0.3333, 0.0, 0.4411], ["Si", 0.1667, 0.1667, 0.4411], ["Si", 0.3333, 0.5, 0.4411], ["Si", 0.5, 0.8333, 0.4411], ["Si", 0.5, 0.3333, 0.4411], ["Si", 0.6667, 0.6667, 0.4411], ["Si", 0.8333, 0.0, 0.4411], ["Si", 0.6667, 0.1667, 0.4411], ["Si", 0.8333, 0.5, 0.4411], ["Si", 0.0, 0.8333, 0.4411], ["Si", 0.0, 0.3333, 0.4411], ["C", 1.0, 0.5, 0.4272], ["C", 0.1667, 0.8333, 0.4272], ["C", 0.0, 0.0, 0.4272], ["C", 0.1667, 0.3333, 0.4272], ["C", 0.3333, 0.6667, 0.4272], ["C", 0.3333, 0.1667, 0.4272], ["C", 0.5, 0.5, 0.4272], ["C", 0.6667, 0.8333, 0.4272], ["C", 0.5, 1.0, 0.4272], ["C", 0.6667, 0.3333, 0.4272], ["C", 0.8333, 0.6667, 0.4272], ["C", 0.8333, 0.1667, 0.4272], ["Si", 1.0, 0.5, 0.3851], ["Si", 0.1667, 0.8333, 0.3851], ["Si", 0.0, 0.0, 0.3851], ["Si", 0.1667, 0.3333, 0.3851], ["Si", 0.3333, 0.6667, 0.3851], ["Si", 0.3333, 0.1667, 0.3851], ["Si", 0.5, 0.5, 0.3851], ["Si", 0.6667, 0.8333, 0.3851], ["Si", 0.5, 1.0, 0.3851], ["Si", 0.6667, 0.3333, 0.3851], ["Si", 0.8333, 0.6667, 0.3851], ["Si", 0.8333, 0.1667, 0.3851], ["C", 0.1667, 0.6667, 0.3711], ["C", 0.3333, 0.0, 0.3711], ["C", 0.1667, 0.1667, 0.3711], ["C", 0.3333, 0.5, 0.3711], ["C", 0.5, 0.8333, 0.3711], ["C", 0.5, 0.3333, 0.3711], ["C", 0.6667, 0.6667, 0.3711], ["C", 0.8333, 0.0, 0.3711], ["C", 0.6667, 0.1667, 0.3711], ["C", 0.8333, 0.5, 0.3711], ["C", 0.0, 0.8333, 0.3711], ["C", 0.0, 0.3333, 0.3711], ["H", 0.1667, 0.6667, 0.3473], ["H", 0.3333, 0.0, 0.3473], ["H", 0.1667, 0.1667, 0.3473], ["H", 0.3333, 0.5, 0.3473], ["H", 0.5, 0.8333, 0.3473], ["H", 0.5, 0.3333, 0.3473], ["H", 0.6667, 0.6667, 0.3473], ["H", 0.8333, 0.0, 0.3473], ["H", 0.6667, 0.1667, 0.3473], ["H", 0.8333, 0.5, 0.3473], ["H", 0.0, 0.8333, 0.3473], ["H", 0.0, 0.3333, 0.3473], ["Si", 0.0012, 0.5027, 0.0005], ["Si", 0.1644, 0.8357, 0.001], ["Si", 0.9933, 0.9932, 0.0006], ["Si", 0.166, 0.3311, 0.9995], ["Si", 0.3353, 0.6722, 0.9983], ["Si", 0.3307, 0.1611, 0.9991], ["Si", 0.4941, 0.4931, 0.9992], ["Si", 0.6683, 0.8293, 0.9998], ["Si", 0.5038, 0.0035, 0.0024], ["Si", 0.6715, 0.3378, 0.0002], ["Si", 0.8325, 0.6626, 0.0013], ["Si", 0.8302, 0.1648, 0.9983], ["C", 0.1681, 0.669, 0.0133], ["C", 0.3338, 0.9992, 0.0144], ["C", 0.1638, 0.1626, 0.0134], ["C", 0.3318, 0.5018, 0.0129], ["C", 0.5033, 0.8341, 0.0135], ["C", 0.499, 0.3297, 0.0131], ["C", 0.6628, 0.6607, 0.0136], ["C", 0.8309, 0.9997, 0.0138], ["C", 0.6689, 0.1704, 0.0142], ["C", 0.8349, 0.5, 0.0155], ["C", 0.9976, 0.8309, 0.0152], ["C", 0.9994, 0.3323, 0.0121], ["Si", 0.167, 0.667, 0.0556], ["Si", 0.3333, 0.0003, 0.0562], ["Si", 0.1659, 0.1656, 0.0556], ["Si", 0.3331, 0.5008, 0.0553], ["Si", 0.5009, 0.8329, 0.0558], ["Si", 0.4998, 0.3323, 0.0555], ["Si", 0.6654, 0.6651, 0.0558], ["Si", 0.8327, 0.0002, 0.0557], ["Si", 0.6675, 0.1678, 0.056], ["Si", 0.8335, 0.5002, 0.0566], ["Si", 0.9995, 0.8326, 0.0565], ["Si", 0.9997, 0.3327, 0.0552], ["C", 0.1667, 0.5, 0.0698], ["C", 0.3333, 0.8333, 0.0698], ["C", 0.1667, 1.0, 0.0698], ["C", 0.3333, 0.3333, 0.0698], ["C", 0.5, 0.6667, 0.0698], ["C", 0.5, 0.1667, 0.0698], ["C", 0.6667, 0.5, 0.0698], ["C", 0.8333, 0.8333, 0.0698], ["C", 0.6667, 1.0, 0.0698], ["C", 0.8333, 0.3333, 0.0698], ["C", 0.0, 0.6667, 0.0698], ["C", 0.0, 0.1667, 0.0698], ["Si", 0.1667, 0.5, 0.1119], ["Si", 0.3333, 0.8333, 0.1119], ["Si", 0.1667, 1.0, 0.1119], ["Si", 0.3333, 0.3333, 0.1119], ["Si", 0.5, 0.6667, 0.1119], ["Si", 0.5, 0.1667, 0.1119], ["Si", 0.6667, 0.5, 0.1119], ["Si", 0.8333, 0.8333, 0.1119], ["Si", 0.6667, 1.0, 0.1119], ["Si", 0.8333, 0.3333, 0.1119], ["Si", 0.0, 0.6667, 0.1119], ["Si", 0.0, 0.1667, 0.1119], ["C", 0.1667, 0.6667, 0.1259], ["C", 0.3333, 0.0, 0.1259], ["C", 0.1667, 0.1667, 0.1259], ["C", 0.3333, 0.5, 0.1259], ["C", 0.5, 0.8333, 0.1259], ["C", 0.5, 0.3333, 0.1259], ["C", 0.6667, 0.6667, 0.1259], ["C", 0.8333, 0.0, 0.1259], ["C", 0.6667, 0.1667, 0.1259], ["C", 0.8333, 0.5, 0.1259], ["C", 0.0, 0.8333, 0.1259], ["C", 0.0, 0.3333, 0.1259], ["Si", 0.1667, 0.6667, 0.1678], ["Si", 0.3333, 0.0, 0.1678], ["Si", 0.1667, 0.1667, 0.1678], ["Si", 0.3333, 0.5, 0.1678], ["Si", 0.5, 0.8333, 0.1678], ["Si", 0.5, 0.3333, 0.1678], ["Si", 0.6667, 0.6667, 0.1678], ["Si", 0.8333, 0.0, 0.1678], ["Si", 0.6667, 0.1667, 0.1678], ["Si", 0.8333, 0.5, 0.1678], ["Si", 0.0, 0.8333, 0.1678], ["Si", 0.0, 0.3333, 0.1678], ["C", 1.0, 0.5, 0.1817], ["C", 0.1667, 0.8333, 0.1817], ["C", 0.0, 0.0, 0.1817], ["C", 0.1667, 0.3333, 0.1817], ["C", 0.3333, 0.6667, 0.1817], ["C", 0.3333, 0.1667, 0.1817], ["C", 0.5, 0.5, 0.1817], ["C", 0.6667, 0.8333, 0.1817], ["C", 0.5, 1.0, 0.1817], ["C", 0.6667, 0.3333, 0.1817], ["C", 0.8333, 0.6667, 0.1817], ["C", 0.8333, 0.1667, 0.1817], ["Si", 1.0, 0.5, 0.2238], ["Si", 0.1667, 0.8333, 0.2238], ["Si", 0.0, 0.0, 0.2238], ["Si", 0.1667, 0.3333, 0.2238], ["Si", 0.3333, 0.6667, 0.2238], ["Si", 0.3333, 0.1667, 0.2238], ["Si", 0.5, 0.5, 0.2238], ["Si", 0.6667, 0.8333, 0.2238], ["Si", 0.5, 1.0, 0.2238], ["Si", 0.6667, 0.3333, 0.2238], ["Si", 0.8333, 0.6667, 0.2238], ["Si", 0.8333, 0.1667, 0.2238], ["C", 0.1667, 0.6667, 0.2378], ["C", 0.3333, 0.0, 0.2378], ["C", 0.1667, 0.1667, 0.2378], ["C", 0.3333, 0.5, 0.2378], ["C", 0.5, 0.8333, 0.2378], ["C", 0.5, 0.3333, 0.2378], ["C", 0.6667, 0.6667, 0.2378], ["C", 0.8333, 0.0, 0.2378], ["C", 0.6667, 0.1667, 0.2378], ["C", 0.8333, 0.5, 0.2378], ["C", 0.0, 0.8333, 0.2378], ["C", 0.0, 0.3333, 0.2378], ["H", 0.1667, 0.6667, 0.2616], ["H", 0.3333, 0.0, 0.2616], ["H", 0.1667, 0.1667, 0.2616], ["H", 0.3333, 0.5, 0.2616], ["H", 0.5, 0.8333, 0.2616], ["H", 0.5, 0.3333, 0.2616], ["H", 0.6667, 0.6667, 0.2616], ["H", 0.8333, 0.0, 0.2616], ["H", 0.6667, 0.1667, 0.2616], ["H", 0.8333, 0.5, 0.2616], ["H", 0.0, 0.8333, 0.2616], ["H", 0.0, 0.3333, 0.2616], ["O", 0.3407, 0.3283, 0.8552], ["N", 0.8319, 0.6577, 0.9621], ["O", 0.3019, 0.1545, 0.6448], ["O", 0.1843, 0.5168, 0.6957], ["Si", 0.4421, 0.7098, 0.8242], ["N", 0.1233, 0.792, 0.8135], ["Si", 0.0638, 0.4139, 0.6685], ["Si", 0.832, 0.6252, 0.6805], ["O", 0.9992, 0.5014, 0.8102], ["O", 0.5598, 0.8759, 0.8203], ["O", 0.2026, 0.0671, 0.8297], ["O", 0.8319, 0.1298, 0.6425], ["O", 0.5722, 0.4161, 0.8913], ["O", 0.7617, 0.1019, 0.854], ["Si", 0.6083, 0.0325, 0.8357], ["O", 0.9792, 0.3291, 0.8814], ["Si", 0.157, 0.015, 0.6581], ["Si", 0.8228, 0.1461, 0.703], ["O", 0.485, 0.9843, 0.6473], ["N", 0.6896, 0.8293, 0.6449], ["O", 0.0836, 0.1114, 0.7762], ["O", 0.5332, 0.2903, 0.7038], ["O", 0.5101, 0.9029, 0.707], ["Al", 0.4579, 0.4813, 0.8262], ["Si", 0.1138, 0.6423, 0.8291], ["O", 0.8384, 0.5783, 0.7753], ["O", 0.3769, 0.1429, 0.8875], ["Si", 0.4002, 0.2998, 0.8875], ["Al", 0.4575, 0.3681, 0.725], ["Si", 0.5108, 0.1344, 0.7803], ["O", 0.5973, 0.4637, 0.8155], ["O", 0.5613, 0.5266, 0.7519], ["O", 0.82, 0.0013, 0.6905], ["Si", 0.5093, 0.8937, 0.742], ["O", 0.1664, 0.0079, 0.6939], ["O", 0.4649, 0.4571, 0.9631], ["Si", 0.6008, 0.6741, 0.6653], ["O", 0.5646, 0.952, 0.9164], ["O", 0.5213, 0.5287, 0.644], ["Al", 0.3981, 0.8422, 0.6743], ["Si", 0.5042, 0.6435, 0.7592], ["O", 0.5136, 0.0128, 0.9658], ["N", 0.0372, 0.1907, 0.835], ["O", 0.3243, 0.9321, 0.9218], ["O", 0.3466, 0.7011, 0.9624], ["O", 0.0631, 0.601, 0.8639], ["O", 0.4571, 0.6523, 0.6824], ["Al", 0.7845, 0.1654, 0.7668], ["O", 0.7993, 0.0781, 0.7964], ["O", 0.99, 0.5169, 0.9645], ["O", 0.6859, 0.8147, 0.9632], ["O", 0.2833, 0.3334, 0.8038], ["Si", 0.2287, 0.9918, 0.9404], ["O", 0.8477, 0.3466, 0.7649], ["Al", 0.4197, 0.8559, 0.9411], ["O", 0.466, 0.621, 0.7953], ["Si", 0.2034, 0.2173, 0.8332], ["Si", 0.9807, 0.937, 0.8945], ["O", 0.7756, 0.3789, 0.8633], ["O", 0.6455, 0.3116, 0.6472], ["O", 0.3614, 0.5838, 0.7404], ["Si", 0.9297, 0.1743, 0.8642], ["O", 0.4833, 0.9912, 0.8597], ["O", 0.1589, 0.872, 0.6443], ["O", 0.2995, 0.2509, 0.7486], ["Si", 0.9366, 0.4561, 0.8796], ["O", 0.8414, 0.8187, 0.9139], ["O", 0.5572, 0.2903, 0.7671], ["O", 0.7042, 0.364, 0.9637], ["O", 0.8468, 0.1239, 0.7365], ["N", 0.8557, 0.4842, 0.912], ["N", 0.3152, 0.1571, 0.9596], ["O", 0.9678, 0.7362, 0.6998], ["O", 0.1817, 0.3239, 0.9633], ["O", 0.1668, 0.8609, 0.965], ["O", 0.2433, 0.8041, 0.697], ["O", 0.8481, 0.659, 0.645], ["Si", 0.1965, 0.2875, 0.7707], ["O", 0.1368, 0.8865, 0.7441], ["Al", 0.6542, 0.4701, 0.7801], ["O", 0.0144, 0.8665, 0.8658], ["O", 0.3238, 0.7023, 0.6454], ["Al", 0.1826, 0.5316, 0.7374], ["Al", 0.6662, 0.1084, 0.9391], ["O", 0.2745, 0.666, 0.8236], ["Si", 0.8388, 0.9893, 0.6561], ["N", 0.1919, 0.3907, 0.65], ["Al", 0.2049, 0.8103, 0.774], ["Si", 0.6626, 0.3058, 0.6834], ["Si", 0.132, 0.8505, 0.7075], ["Al", 0.9353, 0.0498, 0.8048], ["O", 0.697, 0.1814, 0.6938], ["O", 0.5862, 0.1372, 0.8116], ["O", 0.6975, 0.6494, 0.6897], ["Si", 0.3163, 0.4867, 0.6789], ["O", 0.4638, 0.6158, 0.8492], ["O", 0.1174, 0.9932, 0.9168], ["O", 0.3143, 0.3318, 0.9132], ["O", 0.629, 0.2083, 0.9108], ["O", 0.092, 0.6121, 0.7575], ["O", 0.3498, 0.3867, 0.6988], ["Si", 0.6938, 0.3695, 0.8945], ["Al", 0.2077, 0.0629, 0.7587], ["Si", 0.0631, 0.8954, 0.8305], ["O", 0.3337, 0.0363, 0.7789], ["O", 0.6024, 0.815, 0.753], ["Si", 0.3193, 0.3182, 0.9487], ["O", 0.9289, 0.8901, 0.8131], ["N", 0.0005, 0.0057, 0.6453], ["Si", 0.9379, 0.506, 0.7771], ["O", 0.9642, 0.2881, 0.6905], ["O", 0.9498, 0.0687, 0.8879], ["O", 0.3594, 0.8168, 0.7604], ["O", 0.9941, 0.4828, 0.6467], ["O", 0.5857, 0.0632, 0.7577], ["Al", 0.4666, 0.0423, 0.8943], ["O", 0.9632, 0.9562, 0.965], ["Si", 0.8491, 0.5123, 0.949], ["O", 0.8126, 0.158, 0.9622], ["O", 0.8016, 0.4675, 0.6902], ["O", 0.1231, 0.3719, 0.7587], ["Si", 0.8281, 0.8097, 0.9495]]}, "definitions": "The barrier for holes is the channel's valence edge less the insulator's, and that for electrons is the insulator's conduction edge less the channel's. By our own rule, the glass's valence edge passes over one filled level for every 20 anions, which in oxides usually puts it 0.2 to 0.7 eV under the highest, and with nitrogen can put it further. Its conduction edge passes over up to as many empty levels that are spread over fewer than ten atoms.", "run_times": ["r²SCAN and HSE06 on the channel's crystal (8 atoms): 8 s on 16 vCPUs (Intel Xeon).", "melt, quench and vibrations of the glass with PET-MAD, 6 runs (119 atoms): 1,341 to 2,160 s each on 4 vCPUs (AMD EPYC, Intel Xeon).", "r²SCAN relaxation of the glass in the DFT code, 6 runs (119 atoms): 107 to 405 s each on 16 vCPUs (AMD EPYC, Intel Xeon).", "levels of the glass in the DFT code, once with HSE06 and twice with dielectric-dependent PBE0, 6 runs (119 atoms): 224 to 442 s each on 16 vCPUs (AMD EPYC, Intel Xeon).", "melt and quench of the insulator on the channel with PET-MAD, 10 runs (290 atoms): 840 to 3,202 s each on 16 vCPUs (AMD EPYC, Intel Xeon).", "r²SCAN relaxation of the stack in the DFT code, 10 runs (386 atoms): 138 to 416 s each on 16 vCPUs (AMD EPYC, Intel Xeon)."]}